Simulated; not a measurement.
{"formula": "RbSb2(PO4)(SO4)2", "space_group": "P-1", "property": "electric field gradients and quadrupole couplings", "method": {"name": "r²SCAN", "program": "dft", "known_error": "In our tests on 74 crystals, 83 quadrupole couplings of various elements lay typically 10% from the measured ones, and within 25% four times in five, though small ones can be far off."}, "notes": ["The gradients are for atoms at rest. Vzz is the tensor's principal value of largest size. A coupling is the size of eQVzz/h, for the isotope's tabulated quadrupole moment Q (Stone, IAEA, INDC(NDS)-0833, 2021). A site's number counts its element's sites in the structure's order.", "Spin–orbit coupling is left out, which can move the gradients at and beside Sb. In our tests it moved some heavy elements' by next to nothing, and Bi's in Bi₂Se₃ by over half.", "The remaining notes are on the crystal's structure and ground state.", "The gap in r²SCAN is typically 20 to 30% too narrow, by our tests."], "caution": "Some of these results are doubtful; see the notes after them.", "structure": {"cell": {"a": 5.193, "b": 7.995, "c": 12.93, "alpha": 82.2, "beta": 87.72, "gamma": 86.86}, "sites": [["Rb", "2i", 0.2247, 0.3336, 0.1461], ["Sb", "2i", 0.2798, 0.2352, 0.4627], ["Sb", "2i", 0.3072, 0.1939, 0.8244], ["P", "2i", 0.2338, 0.5332, 0.6397], ["S", "2i", 0.2086, 0.8882, 0.3444], ["S", "2i", 0.2409, 0.7887, 0.0292], ["O", "2i", 0.0035, 0.6983, 0.0701], ["O", "2i", 0.0126, 0.3503, 0.3633], ["O", "2i", 0.0652, 0.1066, 0.6824], ["O", "2i", 0.2123, 0.4244, 0.7474], ["O", "2i", 0.2298, 0.83, 0.4573], ["O", "2i", 0.2439, 0.954, 0.0646], ["O", "2i", 0.2493, 0.435, 0.5469], ["O", "2i", 0.266, 0.788, 0.9172], ["O", "2i", 0.3191, 0.0556, 0.317], ["O", "2i", 0.3577, 0.7637, 0.2849], ["O", "2i", 0.4685, 0.6783, 0.0795], ["O", "2i", 0.4745, 0.637, 0.6409]], "relaxed_in": "r²SCAN", "starting_structure": "a calculated one from the Materials Project"}, "values": {"sites": {"Rb": {"Vzz_1e21_V_per_m2": 1.4, "asymmetry": 0.68, "isotope": "87Rb", "quadrupole_coupling_size_MHz": 4.53, "highest_NQR_line_MHz": 2.44}, "Sb1": {"Vzz_1e21_V_per_m2": -30.2, "asymmetry": 0.15, "Vzz_axis": "at 46° to its shortest bond (to O)", "isotope": "121Sb", "quadrupole_coupling_size_MHz": 397, "highest_NQR_line_MHz": 118}, "Sb2": {"Vzz_1e21_V_per_m2": -25.6, "asymmetry": 0.14, "Vzz_axis": "at 28° to its shortest bond (to O)", "isotope": "121Sb", "quadrupole_coupling_size_MHz": 336, "highest_NQR_line_MHz": 101}, "P": {"Vzz_1e21_V_per_m2": -0.23, "asymmetry": 0.68}, "S1": {"Vzz_1e21_V_per_m2": 1.77, "asymmetry": 0.08, "isotope": "33S", "quadrupole_coupling_size_MHz": 2.96, "highest_NQR_line_MHz": 1.48}, "S2": {"Vzz_1e21_V_per_m2": -4.07, "asymmetry": 0.82, "isotope": "33S", "quadrupole_coupling_size_MHz": 6.83, "highest_NQR_line_MHz": 3.78}, "O1": {"Vzz_1e21_V_per_m2": 13.6, "asymmetry": 0.32, "isotope": "17O", "quadrupole_coupling_size_MHz": 8.43, "highest_NQR_line_MHz": 2.48}, "O2": {"Vzz_1e21_V_per_m2": 12.1, "asymmetry": 0.33, "isotope": "17O", "quadrupole_coupling_size_MHz": 7.5, "highest_NQR_line_MHz": 2.2}, "O3": {"Vzz_1e21_V_per_m2": 13.6, "asymmetry": 0.19, "isotope": "17O", "quadrupole_coupling_size_MHz": 8.42, "highest_NQR_line_MHz": 2.51}, "O4": {"Vzz_1e21_V_per_m2": 12.6, "asymmetry": 0.29, "isotope": "17O", "quadrupole_coupling_size_MHz": 7.8, "highest_NQR_line_MHz": 2.3}, "O5": {"Vzz_1e21_V_per_m2": 12.7, "asymmetry": 0.19, "isotope": "17O", "quadrupole_coupling_size_MHz": 7.89, "highest_NQR_line_MHz": 2.35}, "O6": {"Vzz_1e21_V_per_m2": 12.8, "asymmetry": 0.07, "isotope": "17O", "quadrupole_coupling_size_MHz": 7.9, "highest_NQR_line_MHz": 2.37}, "O7": {"Vzz_1e21_V_per_m2": 12.6, "asymmetry": 0.1, "isotope": "17O", "quadrupole_coupling_size_MHz": 7.77, "highest_NQR_line_MHz": 2.33}, "O8": {"Vzz_1e21_V_per_m2": 12.6, "asymmetry": 0.05, "isotope": "17O", "quadrupole_coupling_size_MHz": 7.82, "highest_NQR_line_MHz": 2.35}, "O9": {"Vzz_1e21_V_per_m2": 13.0, "asymmetry": 0.24, "isotope": "17O", "quadrupole_coupling_size_MHz": 8.04, "highest_NQR_line_MHz": 2.38}, "O10": {"Vzz_1e21_V_per_m2": 14.0, "asymmetry": 0.3, "isotope": "17O", "quadrupole_coupling_size_MHz": 8.67, "highest_NQR_line_MHz": 2.56}, "O11": {"Vzz_1e21_V_per_m2": 13.7, "asymmetry": 0.51, "isotope": "17O", "quadrupole_coupling_size_MHz": 8.49, "highest_NQR_line_MHz": 2.44}, "O12": {"Vzz_1e21_V_per_m2": 11.8, "asymmetry": 0.37, "isotope": "17O", "quadrupole_coupling_size_MHz": 7.33, "highest_NQR_line_MHz": 2.14}}}, "ground_state": {"method": "r²SCAN", "program": "dft", "energy_above_hull_meV_per_atom": 0, "magnetic_order": "none"}, "notes_on_the_results": {"notes": ["By Löwdin's projections, Sb1's p orbital along the axis of Vzz holds 0.70 electrons, and the two across it 0.46 each on average; Sb2's p orbital along the axis of Vzz holds 0.65 electrons, and the two across it 0.47 each on average. These counts move charge from anions to cations, so they compare only between sites with like neighbours, and to about 0.03 electron. In our tests such counts followed large changes of a gradient, but not always those of about 10%.", "Where the asymmetry is near 1, Vzz's sign and axis say little."]}, "run_times": {"this_property": ["r²SCAN single point with electric field gradients (36 atoms, 84 k-points): 19 s on 16 vCPUs (AMD EPYC).", "r²SCAN single point (36 atoms, 84 k-points): 39 s on 16 vCPUs (AMD EPYC).", "Together these used 15 vCPU-minutes."]}}